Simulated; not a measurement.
{"formula": "MnTi3S8", "space_group": "R-3m", "property": "electronic permittivity and Born charges", "method": {"name": "HSE06 perturbation theory, with the ions held, on the structure from r²SCAN+rVV10, in its magnetic order and averaged over that order's domains", "program": "dft", "known_error": "In our tests of HSE06 on 15 magnetic insulators, beside four in which it gave no value or didn't finish, the electronic permittivity was typically 6% from the measured one, and no crystal's mean error was much over 10%, except in two compounds of Eu, whose values were 20 and 51% too high, but no tested crystal was made of layers or chains."}, "notes": ["HSE06, or a U, can also open a gap in a crystal that is really a metal, and an insulator's response then doesn't apply to it.", "The indices and the reflectance, at normal incidence, hold well below the gap and above the vibrations, and the polarisability is by Clausius and Mossotti's relation. A single permittivity is a mean over directions, and the single index and the reflectance follow from the mean electronic permittivity. The principal indices are listed lowest first, and the birefringence is their spread.", "Tensors have x along a and y in the plane of a and b, and a Born tensor is that of the atom at its site's listed position, with a row for each direction of the field. An element's sites are numbered in the structure's order.", "The structure's stability wasn't tested in HSE06.", "The remaining notes are on the crystal's structure and ground state.", "r²SCAN+rVV10 can give a metal moments that are too large, or that the real one lacks, and can choose the wrong order."], "caution": "Some of these results are doubtful; see the notes after them.", "structure": {"cell": {"a": 6.766, "c": 17.744}, "sites": [["Mn", "3a", 0, 0, 0], ["Ti", "9e", 0.5, 0, 0], ["S", "6c", 0, 0, 0.2539], ["S", "18h", 0.1624, 0.8376, 0.0785]], "relaxed_in": "r²SCAN+rVV10", "starting_structure": "a calculated one from the Alexandria database"}, "values": {"electronic_permittivity": 12.4, "refractive_index": 3.53, "principal_refractive_indices": [2.3, 4.003, 4.003], "birefringence": 1.702, "reflectance_below_the_gap": 0.312, "electronic_polarisability_Å3_per_formula_unit": 44.4, "electronic_permittivity_tensor": [[16.0, 0, 0], [0, 16.0, 0], [0, 0, 5.29]], "born_charges_e": [{"site": "Mn", "mean": 2.48, "tensor": [[3.51, 0, 0], [0, 3.51, 0], [0, 0, 0.44]]}, {"site": "Ti", "mean": 6.01, "tensor": [[8.88, 0, 0], [0, 7.73, 0.91], [0, 0.17, 1.41]]}, {"site": "S1", "mean": -3.04, "tensor": [[-4.15, 0, 0], [0, -4.15, 0], [0, 0, -0.82]]}, {"site": "S2", "mean": -2.4, "tensor": [[-3.36, 0.01, 0.05], [0.01, -3.35, -0.03], [0.03, -0.02, -0.5]]}]}, "ground_state": {"method": "r²SCAN+rVV10", "program": "dft", "energy_above_hull_meV_per_atom": 29, "magnetic_order": "antiferromagnetic"}, "notes_on_the_results": {"notes": ["Those differ slightly, which adds to the error of any difference between the runs, and can by itself fail a check.", "The field's first k-mesh was too coarse, so HSE06's response is from a finer one.", "The crystal has no gap in r²SCAN+rVV10, and a separate run found one of 0.40 eV in HSE06.", "Where the gap without exact exchange is narrow or closed, as it is here, HSE06's electronic permittivity can be far off.", "The remaining notes are on the crystal's structure and ground state.", "The crystal's relaxation began in space group C2/m with 12 atoms in the primitive cell, and ended within 0.03 Å of the higher symmetry of space group R-3m.", "A non-collinear magnetic order, of which none was calculated, is likely to be lower.", "The ground state's bands, in r²SCAN+rVV10, touch or overlap only slightly, and that functional can close a real gap."]}, "run_times": {"this_property": ["HSE06 single point (24 atoms, 18 k-points, spin-polarised): 68 s on 16 vCPUs (Intel Xeon).", "HSE06 DFPT permittivity and Born charges with their ground state (24 atoms, 18 k-points, spin-polarised): 67 min on 32 vCPUs (Intel Xeon).", "PBEsol+U single point, 12 runs (24 atoms, spin-polarised): from 9 s (12 k-points, light settings) to 54 s (24 k-points) on 4 vCPUs (Intel Xeon), summing to 5.3 min.", "PBEsol+U single point (24 atoms, 200 k-points, spin-polarised): 34 s on 16 vCPUs (Intel Xeon).", "PBEsol+U search for the lowest filling of the orbitals, 2 runs (24 atoms, 8 k-points, spin-polarised, light settings): 10 to 41 s each on 4 vCPUs (Intel Xeon).", "PBEsol+U single point with band energies, 3 runs (24 atoms, 200 k-points, spin-polarised): from 49 s (bands at 22 k-points) to 94 s (bands at 43 k-points) on 16 vCPUs (Intel Xeon), summing to 3.9 min.", "HSE06 DFPT permittivity and Born charges with their ground state (24 atoms, 72 k-points, further k-points of its own for the field's response, spin-polarised): 5.6 h on 32 vCPUs (Intel Xeon).", "Together these used 216 vCPU-hours."]}}